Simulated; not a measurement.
{"material": "amorphous Si₀.₈P₀.₂O₂.₁ on GaN", "family": "amorphous insulators on GaN and silicon carbide", "design": {"channel": "GaN", "host": "Si", "guest": "P", "share": 0.2, "nitrogen": 0}, "what": "one periodic stack of amorphous Si₀.₈P₀.₂O₂.₁ and GaN(0001), with two interfaces", "formula": "Ga120H18N120O93P8Si32", "method": "Quenched from the melt with the learned potential PET-MAD, and partly relaxed in r²SCAN with the channel's inner planes held. The barriers use this stack's line-up, HSE06 edges for the channel, and dielectric-dependent PBE0 edges for the vibrating glass. The channel is two mirrored halves, whose backs are capped with hydrogen and face each other across a gap.", "check_against_measurements": {"summary": "Barriers for holes were compared with 18 photoemission values from three groups, mostly of simple oxides on GaN. A change of insulator within one group's values was 0.63 eV off, against 1.03 eV for predicting no change, but among the metal oxides alone it was hardly better than predicting no change. Barriers for electrons failed the same check (1.6 eV off, no better than no change), and oxynitrides, the interface's own dipole and the other properties are unchecked.", "properties": {"barrier for holes": {"bar": "missed, with an error in a change of 0.63 eV, where 0.5 was allowed and predicting no change gives 1.03", "least_change_taken_as_resolved": "0.65 eV"}}, "failed": {"barrier for electrons": "an error in a change of 1.63 eV, against a bar of 0.50 and 1.60 for predicting no change"}}, "known_limit": "Against 12 measured cases on GaN and SiC, ten of this method's conduction edges were within about 0.8 eV, as often high as low. MgO's was about 3 eV too low, and that of an oxide of Al and Ti 1.5 eV too high. So a change in the barrier for electrons between insulators was no better than predicting none.", "caveats": ["By our own rule, a cell is partly crystallised if its cations' strongest Bragg peak is over half a perfect crystal's. Glassy ones have 0.15 to 0.4 of it, and some lie between.", "The hybrid's gaps of these glasses can miss those of real films by about 2 eV either way. Silica's is 9.9 eV against a measured 8.9 (Afanas'ev and Stesmans, 2000), and MgO's barriers on GaN are 2.3 eV for holes and 0.1 for electrons, against a measured 1.2 and 2.8 (Supardan and colleagues, 2019)."], "against_photoemission": "This very pair wasn't compared. In the check's SiO₂ on GaN, the barrier for holes is within 0.1 eV of the median of 2 series of measurements (whose values span 1.2 eV). This design may miss by another amount.", "quench_ps": 13.8, "partly_crystallised": false, "strongest_bragg_peak_of_the_cations": 0.199, "barriers_ev": {"electrons": 2.598, "holes": 3.475}, "r2scan_gap_at_one_k_point_ev": 1.94, "largest_force_left_ev_angstrom": 0.081, "structure_from_learned_potential": {"lattice_angstrom": [[9.567, 5.524, 0.0], [-9.567, 5.524, 0.0], [0.0, 0.0, 47.46]], "sites_fractional": [["Ga", 0.994, 0.5025, 0.5848], ["Ga", 0.1597, 0.8385, 0.5907], ["Ga", 0.9961, 0.0095, 0.5885], ["Ga", 0.1661, 0.3438, 0.593], ["Ga", 0.3368, 0.6865, 0.5934], ["Ga", 0.3268, 0.1642, 0.593], ["Ga", 0.4945, 0.5068, 0.59], ["Ga", 0.6645, 0.8421, 0.5897], ["Ga", 0.5035, 0.0194, 0.5901], ["Ga", 0.6513, 0.3271, 0.596], ["Ga", 0.8304, 0.6766, 0.5895], ["Ga", 0.8197, 0.1719, 0.593], ["N", 0.1627, 0.6715, 0.5786], ["N", 0.327, 0.0007, 0.5775], ["N", 0.1668, 0.1773, 0.5785], ["N", 0.3295, 0.5137, 0.5789], ["N", 0.5007, 0.8468, 0.5776], ["N", 0.4903, 0.3339, 0.5792], ["N", 0.6635, 0.6729, 0.5762], ["N", 0.8296, 0.0119, 0.5767], ["N", 0.6683, 0.1805, 0.5748], ["N", 0.8287, 0.5057, 0.5784], ["N", 0.996, 0.8395, 0.5762], ["N", 0.9957, 0.3354, 0.5788], ["Ga", 0.168, 0.6685, 0.5363], ["Ga", 0.3332, 0.0007, 0.5366], ["Ga", 0.168, 0.1687, 0.537], ["Ga", 0.3327, 0.502, 0.5373], ["Ga", 0.5004, 0.8354, 0.5367], ["Ga", 0.4994, 0.3324, 0.5377], ["Ga", 0.6662, 0.6675, 0.5358], ["Ga", 0.8322, 0.0019, 0.5363], ["Ga", 0.6676, 0.1687, 0.5357], ["Ga", 0.83, 0.4993, 0.5366], ["Ga", 0.9994, 0.8336, 0.5358], ["Ga", 0.9988, 0.3309, 0.5367], ["N", 0.0, 0.5, 0.523], ["N", 0.1667, 0.8333, 0.523], ["N", 0.0, 0.0, 0.523], ["N", 0.1667, 0.3333, 0.523], ["N", 0.3333, 0.6667, 0.523], ["N", 0.3333, 0.1667, 0.523], ["N", 0.5, 0.5, 0.523], ["N", 0.6667, 0.8333, 0.523], ["N", 0.5, 0.0, 0.523], ["N", 0.6667, 0.3333, 0.523], ["N", 0.8333, 0.6667, 0.523], ["N", 0.8333, 0.1667, 0.523], ["Ga", 0.0, 0.5, 0.4817], ["Ga", 0.1667, 0.8333, 0.4817], ["Ga", 0.0, 0.0, 0.4817], ["Ga", 0.1667, 0.3333, 0.4817], ["Ga", 0.3333, 0.6667, 0.4817], ["Ga", 0.3333, 0.1667, 0.4817], ["Ga", 0.5, 0.5, 0.4817], ["Ga", 0.6667, 0.8333, 0.4817], ["Ga", 0.5, 0.0, 0.4817], ["Ga", 0.6667, 0.3333, 0.4817], ["Ga", 0.8333, 0.6667, 0.4817], ["Ga", 0.8333, 0.1667, 0.4817], ["N", 0.1667, 0.6667, 0.4682], ["N", 0.3333, 1.0, 0.4682], ["N", 0.1667, 0.1667, 0.4682], ["N", 0.3333, 0.5, 0.4682], ["N", 0.5, 0.8333, 0.4682], ["N", 0.5, 0.3333, 0.4682], ["N", 0.6667, 0.6667, 0.4682], ["N", 0.8333, 1.0, 0.4682], ["N", 0.6667, 0.1667, 0.4682], ["N", 0.8333, 0.5, 0.4682], ["N", 0.0, 0.8333, 0.4682], ["N", 1.0, 0.3333, 0.4682], ["Ga", 0.1667, 0.6667, 0.427], ["Ga", 0.3333, 1.0, 0.427], ["Ga", 0.1667, 0.1667, 0.427], ["Ga", 0.3333, 0.5, 0.427], ["Ga", 0.5, 0.8333, 0.427], ["Ga", 0.5, 0.3333, 0.427], ["Ga", 0.6667, 0.6667, 0.427], ["Ga", 0.8333, 1.0, 0.427], ["Ga", 0.6667, 0.1667, 0.427], ["Ga", 0.8333, 0.5, 0.427], ["Ga", 0.0, 0.8333, 0.427], ["Ga", 1.0, 0.3333, 0.427], ["N", 0.0, 0.5, 0.4135], ["N", 0.1667, 0.8333, 0.4135], ["N", 0.0, 0.0, 0.4135], ["N", 0.1667, 0.3333, 0.4135], ["N", 0.3333, 0.6667, 0.4135], ["N", 0.3333, 0.1667, 0.4135], ["N", 0.5, 0.5, 0.4135], ["N", 0.6667, 0.8333, 0.4135], ["N", 0.5, 0.0, 0.4135], ["N", 0.6667, 0.3333, 0.4135], ["N", 0.8333, 0.6667, 0.4135], ["N", 0.8333, 0.1667, 0.4135], ["Ga", 0.0, 0.5, 0.3723], ["Ga", 0.1667, 0.8333, 0.3723], ["Ga", 0.0, 0.0, 0.3723], ["Ga", 0.1667, 0.3333, 0.3723], ["Ga", 0.3333, 0.6667, 0.3723], ["Ga", 0.3333, 0.1667, 0.3723], ["Ga", 0.5, 0.5, 0.3723], ["Ga", 0.6667, 0.8333, 0.3723], ["Ga", 0.5, 0.0, 0.3723], ["Ga", 0.6667, 0.3333, 0.3723], ["Ga", 0.8333, 0.6667, 0.3723], ["Ga", 0.8333, 0.1667, 0.3723], ["N", 0.1667, 0.6667, 0.3588], ["N", 0.3333, 1.0, 0.3588], ["N", 0.1667, 0.1667, 0.3588], ["N", 0.3333, 0.5, 0.3588], ["N", 0.5, 0.8333, 0.3588], ["N", 0.5, 0.3333, 0.3588], ["N", 0.6667, 0.6667, 0.3588], ["N", 0.8333, 1.0, 0.3588], ["N", 0.6667, 0.1667, 0.3588], ["N", 0.8333, 0.5, 0.3588], ["N", 0.0, 0.8333, 0.3588], ["N", 1.0, 0.3333, 0.3588], ["H", 0.3333, 1.0, 0.3373], ["H", 0.1667, 0.1667, 0.3373], ["H", 0.3333, 0.5, 0.3373], ["H", 0.5, 0.8333, 0.3373], ["H", 0.6667, 0.6667, 0.3373], ["H", 0.6667, 0.1667, 0.3373], ["H", 0.8333, 0.5, 0.3373], ["H", 0.0, 0.8333, 0.3373], ["H", 1.0, 0.3333, 0.3373], ["Ga", 0.0036, 0.5022, 0.999], ["Ga", 0.1737, 0.8338, 0.996], ["Ga", 0.0043, 0.0025, 0.0003], ["Ga", 0.1717, 0.3363, 0.9958], ["Ga", 0.3479, 0.6652, 0.9979], ["Ga", 0.3414, 0.1681, 0.9993], ["Ga", 0.5056, 0.4945, 0.998], ["Ga", 0.6725, 0.8377, 0.0016], ["Ga", 0.5041, 0.0029, 0.002], ["Ga", 0.6749, 0.3373, 0.0031], ["Ga", 0.8293, 0.6585, 0.0019], ["Ga", 0.8383, 0.1662, 0.0027], ["N", 0.179, 0.6691, 0.0106], ["N", 0.334, 0.9979, 0.0131], ["N", 0.1734, 0.1712, 0.0123], ["N", 0.3382, 0.498, 0.0122], ["N", 0.5027, 0.834, 0.0134], ["N", 0.5061, 0.333, 0.0146], ["N", 0.665, 0.6668, 0.0135], ["N", 0.8377, 0.9997, 0.015], ["N", 0.671, 0.166, 0.016], ["N", 0.8416, 0.4994, 0.0165], ["N", 0.0032, 0.8308, 0.0113], ["N", 0.007, 0.3361, 0.0124], ["Ga", 0.169, 0.6676, 0.053], ["Ga", 0.3328, 0.9997, 0.0541], ["Ga", 0.1683, 0.1688, 0.0536], ["Ga", 0.3337, 0.4993, 0.0534], ["Ga", 0.4996, 0.8328, 0.0546], ["Ga", 0.5005, 0.3335, 0.0548], ["Ga", 0.6654, 0.6656, 0.0545], ["Ga", 0.8338, 0.9998, 0.0554], ["Ga", 0.6671, 0.1666, 0.0558], ["Ga", 0.8346, 0.4994, 0.0559], ["Ga", 0.0012, 0.8331, 0.0536], ["Ga", 0.0021, 0.3348, 0.0539], ["N", 0.0, 0.5, 0.0682], ["N", 0.1667, 0.8333, 0.0682], ["N", 0.0, 0.0, 0.0682], ["N", 0.1667, 0.3333, 0.0682], ["N", 0.3333, 0.6667, 0.0682], ["N", 0.3333, 0.1667, 0.0682], ["N", 0.5, 0.5, 0.0682], ["N", 0.6667, 0.8333, 0.0682], ["N", 0.5, 0.0, 0.0682], ["N", 0.6667, 0.3333, 0.0682], ["N", 0.8333, 0.6667, 0.0682], ["N", 0.8333, 0.1667, 0.0682], ["Ga", 0.0, 0.5, 0.1094], ["Ga", 0.1667, 0.8333, 0.1094], ["Ga", 0.0, 0.0, 0.1094], ["Ga", 0.1667, 0.3333, 0.1094], ["Ga", 0.3333, 0.6667, 0.1094], ["Ga", 0.3333, 0.1667, 0.1094], ["Ga", 0.5, 0.5, 0.1094], ["Ga", 0.6667, 0.8333, 0.1094], ["Ga", 0.5, 0.0, 0.1094], ["Ga", 0.6667, 0.3333, 0.1094], ["Ga", 0.8333, 0.6667, 0.1094], ["Ga", 0.8333, 0.1667, 0.1094], ["N", 0.1667, 0.6667, 0.1229], ["N", 0.3333, 1.0, 0.1229], ["N", 0.1667, 0.1667, 0.1229], ["N", 0.3333, 0.5, 0.1229], ["N", 0.5, 0.8333, 0.1229], ["N", 0.5, 0.3333, 0.1229], ["N", 0.6667, 0.6667, 0.1229], ["N", 0.8333, 1.0, 0.1229], ["N", 0.6667, 0.1667, 0.1229], ["N", 0.8333, 0.5, 0.1229], ["N", 0.0, 0.8333, 0.1229], ["N", 1.0, 0.3333, 0.1229], ["Ga", 0.1667, 0.6667, 0.1642], ["Ga", 0.3333, 1.0, 0.1642], ["Ga", 0.1667, 0.1667, 0.1642], ["Ga", 0.3333, 0.5, 0.1642], ["Ga", 0.5, 0.8333, 0.1642], ["Ga", 0.5, 0.3333, 0.1642], ["Ga", 0.6667, 0.6667, 0.1642], ["Ga", 0.8333, 1.0, 0.1642], ["Ga", 0.6667, 0.1667, 0.1642], ["Ga", 0.8333, 0.5, 0.1642], ["Ga", 0.0, 0.8333, 0.1642], ["Ga", 1.0, 0.3333, 0.1642], ["N", 0.0, 0.5, 0.1777], ["N", 0.1667, 0.8333, 0.1777], ["N", 0.0, 0.0, 0.1777], ["N", 0.1667, 0.3333, 0.1777], ["N", 0.3333, 0.6667, 0.1777], ["N", 0.3333, 0.1667, 0.1777], ["N", 0.5, 0.5, 0.1777], ["N", 0.6667, 0.8333, 0.1777], ["N", 0.5, 0.0, 0.1777], ["N", 0.6667, 0.3333, 0.1777], ["N", 0.8333, 0.6667, 0.1777], ["N", 0.8333, 0.1667, 0.1777], ["Ga", 0.0, 0.5, 0.2189], ["Ga", 0.1667, 0.8333, 0.2189], ["Ga", 0.0, 0.0, 0.2189], ["Ga", 0.1667, 0.3333, 0.2189], ["Ga", 0.3333, 0.6667, 0.2189], ["Ga", 0.3333, 0.1667, 0.2189], ["Ga", 0.5, 0.5, 0.2189], ["Ga", 0.6667, 0.8333, 0.2189], ["Ga", 0.5, 0.0, 0.2189], ["Ga", 0.6667, 0.3333, 0.2189], ["Ga", 0.8333, 0.6667, 0.2189], ["Ga", 0.8333, 0.1667, 0.2189], ["N", 0.1667, 0.6667, 0.2324], ["N", 0.3333, 1.0, 0.2324], ["N", 0.1667, 0.1667, 0.2324], ["N", 0.3333, 0.5, 0.2324], ["N", 0.5, 0.8333, 0.2324], ["N", 0.5, 0.3333, 0.2324], ["N", 0.6667, 0.6667, 0.2324], ["N", 0.8333, 1.0, 0.2324], ["N", 0.6667, 0.1667, 0.2324], ["N", 0.8333, 0.5, 0.2324], ["N", 0.0, 0.8333, 0.2324], ["N", 1.0, 0.3333, 0.2324], ["H", 0.3333, 1.0, 0.2539], ["H", 0.1667, 0.1667, 0.2539], ["H", 0.3333, 0.5, 0.2539], ["H", 0.5, 0.8333, 0.2539], ["H", 0.6667, 0.6667, 0.2539], ["H", 0.6667, 0.1667, 0.2539], ["H", 0.8333, 0.5, 0.2539], ["H", 0.0, 0.8333, 0.2539], ["H", 1.0, 0.3333, 0.2539], ["O", 0.5584, 0.9819, 0.6571], ["O", 0.8144, 0.0846, 0.8059], ["O", 0.7524, 0.219, 0.6793], ["Si", 0.0422, 0.4844, 0.7342], ["O", 0.5833, 0.3664, 0.8409], ["O", 0.3693, 0.7497, 0.682], ["O", 0.8131, 0.0864, 0.7392], ["O", 0.1275, 0.4105, 0.7456], ["Si", 0.9979, 0.0435, 0.931], ["O", 0.5571, 0.9406, 0.7221], ["O", 0.6847, 0.1793, 0.9227], ["O", 0.6461, 0.577, 0.7679], ["Si", 0.5019, 0.4315, 0.7756], ["O", 0.8497, 0.9421, 0.9155], ["Si", 0.0114, 0.6785, 0.777], ["O", 0.3631, 0.926, 0.8225], ["O", 0.9881, 0.543, 0.7595], ["O", 0.1743, 0.38, 0.9581], ["O", 0.5335, 0.1425, 0.6208], ["O", 0.756, 0.5615, 0.9691], ["O", 0.9208, 0.6226, 0.8068], ["O", 0.2198, 0.4485, 0.8429], ["O", 0.7788, 0.1968, 0.6295], ["O", 0.3047, 0.1945, 0.8431], ["O", 0.0433, 0.1944, 0.9175], ["Si", 0.1657, 0.4613, 0.8128], ["O", 0.0591, 0.1977, 0.6736], ["Si", 0.1051, 0.8486, 0.9316], ["O", 0.5435, 0.0254, 0.9633], ["O", 0.3857, 0.0242, 0.7702], ["O", 0.8353, 0.4014, 0.8332], ["Si", 0.1592, 0.0554, 0.8342], ["O", 0.6783, 0.2912, 0.9654], ["O", 0.4247, 0.6645, 0.9588], ["O", 0.9954, 0.0754, 0.7714], ["O", 0.2723, 0.1098, 0.6309], ["O", 0.0113, 0.0396, 0.7171], ["O", 0.6441, 0.1571, 0.7533], ["Si", 0.7252, 0.5159, 0.6971], ["Si", 0.8737, 0.5693, 0.9481], ["O", 0.1181, 0.8472, 0.6287], ["P", 0.6529, 0.0241, 0.7442], ["O", 0.6631, 0.8198, 0.8761], ["O", 0.0005, 0.4015, 0.6664], ["P", 0.6777, 0.1582, 0.955], ["O", 0.4999, 0.9384, 0.8705], ["O", 0.8579, 0.9154, 0.6733], ["O", 0.0931, 0.9233, 0.8556], ["Si", 0.3118, 0.5007, 0.8721], ["O", 0.3656, 0.1723, 0.9616], ["Si", 0.2857, 0.616, 0.7013], ["O", 0.1892, 0.0033, 0.8045], ["O", 0.5229, 0.2998, 0.7682], ["Si", 0.5176, 0.8139, 0.8847], ["O", 0.8138, 0.4732, 0.9198], ["Si", 0.7798, 0.6974, 0.7505], ["O", 0.3752, 0.4196, 0.7563], ["O", 0.6296, 0.6903, 0.9229], ["Si", 0.6775, 0.2989, 0.8474], ["Si", 0.3989, 0.8576, 0.6566], ["O", 0.6196, 0.9346, 0.773], ["O", 0.4238, 0.4494, 0.8646], ["Si", 0.1273, 0.3577, 0.663], ["O", 0.2022, 0.8587, 0.9574], ["Si", 0.9053, 0.0069, 0.7427], ["O", 0.39, 0.6693, 0.8732], ["Si", 0.6584, 0.5531, 0.64], ["O", 0.9087, 0.3629, 0.7169], ["P", 0.8729, 0.3616, 0.6851], ["O", 0.0429, 0.0987, 0.8273], ["O", 0.1213, 0.9869, 0.6724], ["Si", 0.1859, 0.3361, 0.9263], ["Si", 0.6334, 0.1479, 0.6492], ["O", 0.3603, 0.268, 0.6886], ["P", 0.6962, 0.9283, 0.8009], ["O", 0.7854, 0.8427, 0.7432], ["O", 0.1746, 0.7801, 0.7827], ["O", 0.4423, 0.4178, 0.8076], ["O", 0.9897, 0.0395, 0.9642], ["O", 0.1695, 0.3766, 0.6308], ["O", 0.9343, 0.7538, 0.764], ["Si", 0.5116, 0.9813, 0.838], ["O", 0.1058, 0.9899, 0.9216], ["O", 0.9447, 0.7332, 0.9388], ["Si", 0.0156, 0.7858, 0.8757], ["O", 0.7939, 0.6274, 0.7216], ["O", 0.0538, 0.3099, 0.8005], ["Si", 0.2811, 0.935, 0.795], ["O", 0.6053, 0.3712, 0.7104], ["O", 0.6624, 0.5716, 0.6737], ["O", 0.5386, 0.3131, 0.9186], ["O", 0.5829, 0.8984, 0.8232], ["O", 0.692, 0.4368, 0.6286], ["O", 0.7458, 0.8285, 0.8006], ["Si", 0.291, 0.5032, 0.7555], ["P", 0.2062, 0.9744, 0.6477], ["Si", 0.4288, 0.3106, 0.9424], ["O", 0.1214, 0.7922, 0.8997], ["O", 0.6109, 0.147, 0.8329], ["O", 0.1385, 0.6063, 0.7122], ["O", 0.2774, 0.5493, 0.7881], ["P", 0.558, 0.7562, 0.9425], ["O", 0.518, 0.5397, 0.6278], ["P", 0.9549, 0.5523, 0.8309], ["O", 0.8414, 0.4835, 0.6819], ["Si", 0.6839, 0.3223, 0.9123], ["O", 0.8578, 0.7497, 0.8842], ["O", 0.0848, 0.5493, 0.8209], ["Si", 0.8243, 0.8721, 0.6401], ["Si", 0.9819, 0.1415, 0.8008], ["O", 0.9868, 0.5367, 0.9622], ["O", 0.6835, 0.8584, 0.628], ["O", 0.81, 0.1581, 0.9639], ["O", 0.4373, 0.1344, 0.7204], ["Si", 0.0137, 0.0402, 0.6829], ["O", 0.7067, 0.3004, 0.8795], ["O", 0.364, 0.6221, 0.7312], ["Si", 0.4955, 0.1586, 0.7525], ["O", 0.5188, 0.8335, 0.9191], ["O", 0.2159, 0.4461, 0.8998], ["O", 0.2453, 0.4735, 0.6839], ["P", 0.4744, 0.2418, 0.695], ["O", 0.9664, 0.99, 0.626], ["O", 0.9836, 0.6401, 0.8572], ["Si", 0.757, 0.7978, 0.9], ["O", 0.31, 0.3025, 0.9214], ["O", 0.3446, 0.775, 0.6271], ["O", 0.3088, 0.9396, 0.663], ["O", 0.8032, 0.7095, 0.6304], ["O", 0.6738, 0.8546, 0.9622], ["O", 0.5356, 0.2048, 0.6697], ["Si", 0.4326, 0.3558, 0.8395], ["O", 0.4828, 0.4488, 0.9611]]}, "structure_after_r2scan": {"lattice_angstrom": [[9.567, 5.524, 0.0], [-9.567, 5.524, 0.0], [0.0, 0.0, 47.46]], "sites_fractional": [["Ga", 0.9943, 0.5001, 0.585], ["Ga", 0.1591, 0.8346, 0.5902], ["Ga", 0.9951, 0.005, 0.5889], ["Ga", 0.1655, 0.3395, 0.5932], ["Ga", 0.3362, 0.6821, 0.5932], ["Ga", 0.3258, 0.1593, 0.5933], ["Ga", 0.4945, 0.5026, 0.5903], ["Ga", 0.6642, 0.8381, 0.59], ["Ga", 0.5028, 0.0148, 0.59], ["Ga", 0.6532, 0.3256, 0.595], ["Ga", 0.8301, 0.6728, 0.5891], ["Ga", 0.8196, 0.1674, 0.5931], ["N", 0.1632, 0.6687, 0.5783], ["N", 0.3267, 0.9976, 0.5773], ["N", 0.1662, 0.173, 0.5789], ["N", 0.3294, 0.5095, 0.5791], ["N", 0.5007, 0.8437, 0.5777], ["N", 0.4898, 0.3293, 0.5792], ["N", 0.6629, 0.6693, 0.5763], ["N", 0.8292, 0.0079, 0.5769], ["N", 0.6685, 0.178, 0.5751], ["N", 0.8286, 0.5031, 0.578], ["N", 0.9956, 0.8363, 0.5762], ["N", 0.9953, 0.3323, 0.5791], ["Ga", 0.168, 0.6683, 0.5362], ["Ga", 0.3332, 0.0005, 0.5365], ["Ga", 0.1678, 0.1681, 0.5372], ["Ga", 0.3328, 0.5015, 0.5373], ["Ga", 0.5006, 0.8352, 0.5367], ["Ga", 0.499, 0.3318, 0.5376], ["Ga", 0.666, 0.6672, 0.5359], ["Ga", 0.8322, 0.0014, 0.5364], ["Ga", 0.6678, 0.1686, 0.5357], ["Ga", 0.8304, 0.4994, 0.5363], ["Ga", 0.9993, 0.8335, 0.5357], ["Ga", 0.9988, 0.3305, 0.5367], ["N", 0.0, 0.5, 0.523], ["N", 0.1667, 0.8333, 0.523], ["N", 0.0, 0.0, 0.523], ["N", 0.1667, 0.3333, 0.523], ["N", 0.3333, 0.6667, 0.523], ["N", 0.3333, 0.1667, 0.523], ["N", 0.5, 0.5, 0.523], ["N", 0.6667, 0.8333, 0.523], ["N", 0.5, 0.0, 0.523], ["N", 0.6667, 0.3333, 0.523], ["N", 0.8333, 0.6667, 0.523], ["N", 0.8333, 0.1667, 0.523], ["Ga", 0.0, 0.5, 0.4817], ["Ga", 0.1667, 0.8333, 0.4817], ["Ga", 0.0, 0.0, 0.4817], ["Ga", 0.1667, 0.3333, 0.4817], ["Ga", 0.3333, 0.6667, 0.4817], ["Ga", 0.3333, 0.1667, 0.4817], ["Ga", 0.5, 0.5, 0.4817], ["Ga", 0.6667, 0.8333, 0.4817], ["Ga", 0.5, 0.0, 0.4817], ["Ga", 0.6667, 0.3333, 0.4817], ["Ga", 0.8333, 0.6667, 0.4817], ["Ga", 0.8333, 0.1667, 0.4817], ["N", 0.1667, 0.6667, 0.4682], ["N", 0.3333, 1.0, 0.4682], ["N", 0.1667, 0.1667, 0.4682], ["N", 0.3333, 0.5, 0.4682], ["N", 0.5, 0.8333, 0.4682], ["N", 0.5, 0.3333, 0.4682], ["N", 0.6667, 0.6667, 0.4682], ["N", 0.8333, 1.0, 0.4682], ["N", 0.6667, 0.1667, 0.4682], ["N", 0.8333, 0.5, 0.4682], ["N", 0.0, 0.8333, 0.4682], ["N", 1.0, 0.3333, 0.4682], ["Ga", 0.1667, 0.6667, 0.427], ["Ga", 0.3333, 1.0, 0.427], ["Ga", 0.1667, 0.1667, 0.427], ["Ga", 0.3333, 0.5, 0.427], ["Ga", 0.5, 0.8333, 0.427], ["Ga", 0.5, 0.3333, 0.427], ["Ga", 0.6667, 0.6667, 0.427], ["Ga", 0.8333, 1.0, 0.427], ["Ga", 0.6667, 0.1667, 0.427], ["Ga", 0.8333, 0.5, 0.427], ["Ga", 0.0, 0.8333, 0.427], ["Ga", 1.0, 0.3333, 0.427], ["N", 0.0, 0.5, 0.4135], ["N", 0.1667, 0.8333, 0.4135], ["N", 0.0, 0.0, 0.4135], ["N", 0.1667, 0.3333, 0.4135], ["N", 0.3333, 0.6667, 0.4135], ["N", 0.3333, 0.1667, 0.4135], ["N", 0.5, 0.5, 0.4135], ["N", 0.6667, 0.8333, 0.4135], ["N", 0.5, 0.0, 0.4135], ["N", 0.6667, 0.3333, 0.4135], ["N", 0.8333, 0.6667, 0.4135], ["N", 0.8333, 0.1667, 0.4135], ["Ga", 0.0, 0.5, 0.3723], ["Ga", 0.1667, 0.8333, 0.3723], ["Ga", 0.0, 0.0, 0.3723], ["Ga", 0.1667, 0.3333, 0.3723], ["Ga", 0.3333, 0.6667, 0.3723], ["Ga", 0.3333, 0.1667, 0.3723], ["Ga", 0.5, 0.5, 0.3723], ["Ga", 0.6667, 0.8333, 0.3723], ["Ga", 0.5, 0.0, 0.3723], ["Ga", 0.6667, 0.3333, 0.3723], ["Ga", 0.8333, 0.6667, 0.3723], ["Ga", 0.8333, 0.1667, 0.3723], ["N", 0.1667, 0.6667, 0.3588], ["N", 0.3333, 1.0, 0.3588], ["N", 0.1667, 0.1667, 0.3588], ["N", 0.3333, 0.5, 0.3588], ["N", 0.5, 0.8333, 0.3588], ["N", 0.5, 0.3333, 0.3588], ["N", 0.6667, 0.6667, 0.3588], ["N", 0.8333, 1.0, 0.3588], ["N", 0.6667, 0.1667, 0.3588], ["N", 0.8333, 0.5, 0.3588], ["N", 0.0, 0.8333, 0.3588], ["N", 1.0, 0.3333, 0.3588], ["H", 0.3333, 1.0, 0.3373], ["H", 0.1667, 0.1667, 0.3373], ["H", 0.3333, 0.5, 0.3373], ["H", 0.5, 0.8333, 0.3373], ["H", 0.6667, 0.6667, 0.3373], ["H", 0.6667, 0.1667, 0.3373], ["H", 0.8333, 0.5, 0.3373], ["H", 0.0, 0.8333, 0.3373], ["H", 1.0, 0.3333, 0.3373], ["Ga", 0.0033, 0.5014, 0.9995], ["Ga", 0.1731, 0.8326, 0.9964], ["Ga", 0.0037, 0.0006, 0.0006], ["Ga", 0.1706, 0.3349, 0.9965], ["Ga", 0.3467, 0.6635, 0.9985], ["Ga", 0.3404, 0.1666, 0.9998], ["Ga", 0.5039, 0.4922, 0.9981], ["Ga", 0.672, 0.8358, 0.0015], ["Ga", 0.5033, 0.001, 0.0024], ["Ga", 0.6742, 0.3354, 0.0032], ["Ga", 0.8284, 0.6566, 0.002], ["Ga", 0.8381, 0.1652, 0.0031], ["N", 0.1783, 0.668, 0.0109], ["N", 0.3336, 0.9965, 0.0132], ["N", 0.1723, 0.1696, 0.0124], ["N", 0.3376, 0.4964, 0.0124], ["N", 0.5028, 0.8325, 0.0134], ["N", 0.5058, 0.3316, 0.0147], ["N", 0.6642, 0.665, 0.0134], ["N", 0.8371, 0.9983, 0.0149], ["N", 0.6704, 0.1645, 0.0162], ["N", 0.8407, 0.4977, 0.0165], ["N", 0.0025, 0.8289, 0.0114], ["N", 0.0064, 0.3352, 0.0125], ["Ga", 0.1688, 0.6675, 0.0533], ["Ga", 0.3326, 0.9995, 0.0543], ["Ga", 0.168, 0.1685, 0.0538], ["Ga", 0.3336, 0.499, 0.0537], ["Ga", 0.4997, 0.8327, 0.0547], ["Ga", 0.5004, 0.3334, 0.0549], ["Ga", 0.6653, 0.6655, 0.0545], ["Ga", 0.8337, 0.9996, 0.0554], ["Ga", 0.667, 0.1666, 0.056], ["Ga", 0.8344, 0.4993, 0.056], ["Ga", 0.001, 0.8327, 0.0537], ["Ga", 0.002, 0.3347, 0.0541], ["N", 0.0, 0.5, 0.0682], ["N", 0.1667, 0.8333, 0.0682], ["N", 0.0, 0.0, 0.0682], ["N", 0.1667, 0.3333, 0.0682], ["N", 0.3333, 0.6667, 0.0682], ["N", 0.3333, 0.1667, 0.0682], ["N", 0.5, 0.5, 0.0682], ["N", 0.6667, 0.8333, 0.0682], ["N", 0.5, 0.0, 0.0682], ["N", 0.6667, 0.3333, 0.0682], ["N", 0.8333, 0.6667, 0.0682], ["N", 0.8333, 0.1667, 0.0682], ["Ga", 0.0, 0.5, 0.1094], ["Ga", 0.1667, 0.8333, 0.1094], ["Ga", 0.0, 0.0, 0.1094], ["Ga", 0.1667, 0.3333, 0.1094], ["Ga", 0.3333, 0.6667, 0.1094], ["Ga", 0.3333, 0.1667, 0.1094], ["Ga", 0.5, 0.5, 0.1094], ["Ga", 0.6667, 0.8333, 0.1094], ["Ga", 0.5, 0.0, 0.1094], ["Ga", 0.6667, 0.3333, 0.1094], ["Ga", 0.8333, 0.6667, 0.1094], ["Ga", 0.8333, 0.1667, 0.1094], ["N", 0.1667, 0.6667, 0.1229], ["N", 0.3333, 1.0, 0.1229], ["N", 0.1667, 0.1667, 0.1229], ["N", 0.3333, 0.5, 0.1229], ["N", 0.5, 0.8333, 0.1229], ["N", 0.5, 0.3333, 0.1229], ["N", 0.6667, 0.6667, 0.1229], ["N", 0.8333, 1.0, 0.1229], ["N", 0.6667, 0.1667, 0.1229], ["N", 0.8333, 0.5, 0.1229], ["N", 0.0, 0.8333, 0.1229], ["N", 1.0, 0.3333, 0.1229], ["Ga", 0.1667, 0.6667, 0.1642], ["Ga", 0.3333, 1.0, 0.1642], ["Ga", 0.1667, 0.1667, 0.1642], ["Ga", 0.3333, 0.5, 0.1642], ["Ga", 0.5, 0.8333, 0.1642], ["Ga", 0.5, 0.3333, 0.1642], ["Ga", 0.6667, 0.6667, 0.1642], ["Ga", 0.8333, 1.0, 0.1642], ["Ga", 0.6667, 0.1667, 0.1642], ["Ga", 0.8333, 0.5, 0.1642], ["Ga", 0.0, 0.8333, 0.1642], ["Ga", 1.0, 0.3333, 0.1642], ["N", 0.0, 0.5, 0.1777], ["N", 0.1667, 0.8333, 0.1777], ["N", 0.0, 0.0, 0.1777], ["N", 0.1667, 0.3333, 0.1777], ["N", 0.3333, 0.6667, 0.1777], ["N", 0.3333, 0.1667, 0.1777], ["N", 0.5, 0.5, 0.1777], ["N", 0.6667, 0.8333, 0.1777], ["N", 0.5, 0.0, 0.1777], ["N", 0.6667, 0.3333, 0.1777], ["N", 0.8333, 0.6667, 0.1777], ["N", 0.8333, 0.1667, 0.1777], ["Ga", 0.0, 0.5, 0.2189], ["Ga", 0.1667, 0.8333, 0.2189], ["Ga", 0.0, 0.0, 0.2189], ["Ga", 0.1667, 0.3333, 0.2189], ["Ga", 0.3333, 0.6667, 0.2189], ["Ga", 0.3333, 0.1667, 0.2189], ["Ga", 0.5, 0.5, 0.2189], ["Ga", 0.6667, 0.8333, 0.2189], ["Ga", 0.5, 0.0, 0.2189], ["Ga", 0.6667, 0.3333, 0.2189], ["Ga", 0.8333, 0.6667, 0.2189], ["Ga", 0.8333, 0.1667, 0.2189], ["N", 0.1667, 0.6667, 0.2324], ["N", 0.3333, 1.0, 0.2324], ["N", 0.1667, 0.1667, 0.2324], ["N", 0.3333, 0.5, 0.2324], ["N", 0.5, 0.8333, 0.2324], ["N", 0.5, 0.3333, 0.2324], ["N", 0.6667, 0.6667, 0.2324], ["N", 0.8333, 1.0, 0.2324], ["N", 0.6667, 0.1667, 0.2324], ["N", 0.8333, 0.5, 0.2324], ["N", 0.0, 0.8333, 0.2324], ["N", 1.0, 0.3333, 0.2324], ["H", 0.3333, 1.0, 0.2539], ["H", 0.1667, 0.1667, 0.2539], ["H", 0.3333, 0.5, 0.2539], ["H", 0.5, 0.8333, 0.2539], ["H", 0.6667, 0.6667, 0.2539], ["H", 0.6667, 0.1667, 0.2539], ["H", 0.8333, 0.5, 0.2539], ["H", 0.0, 0.8333, 0.2539], ["H", 1.0, 0.3333, 0.2539], ["O", 0.5563, 0.9655, 0.6585], ["O", 0.8086, 0.0702, 0.8058], ["O", 0.7486, 0.2027, 0.6798], ["Si", 0.0369, 0.4682, 0.7347], ["O", 0.5774, 0.3517, 0.8408], ["O", 0.3638, 0.7334, 0.6826], ["O", 0.806, 0.0689, 0.7385], ["O", 0.1213, 0.394, 0.7463], ["Si", 0.9966, 0.0344, 0.9307], ["O", 0.5479, 0.925, 0.7224], ["O", 0.6838, 0.1742, 0.923], ["O", 0.6395, 0.5625, 0.7682], ["Si", 0.4961, 0.4161, 0.7758], ["O", 0.8494, 0.9336, 0.9149], ["Si", 0.0064, 0.6644, 0.777], ["O", 0.3586, 0.9128, 0.8225], ["O", 0.9824, 0.528, 0.7597], ["O", 0.1718, 0.3723, 0.9584], ["O", 0.5302, 0.125, 0.6217], ["O", 0.7562, 0.5595, 0.9691], ["O", 0.9176, 0.6094, 0.8069], ["O", 0.2159, 0.4347, 0.8432], ["O", 0.7758, 0.1772, 0.63], ["O", 0.2985, 0.1806, 0.8432], ["O", 0.0404, 0.1862, 0.9179], ["Si", 0.1609, 0.4468, 0.8131], ["O", 0.0556, 0.1815, 0.674], ["Si", 0.1047, 0.8421, 0.9314], ["O", 0.5428, 0.0219, 0.9636], ["O", 0.3834, 0.0097, 0.7704], ["O", 0.8306, 0.3889, 0.8334], ["Si", 0.1543, 0.0411, 0.8339], ["O", 0.6778, 0.2877, 0.9655], ["O", 0.4253, 0.6584, 0.9591], ["O", 0.9883, 0.0612, 0.771], ["O", 0.2719, 0.0981, 0.6312], ["O", 0.0075, 0.0223, 0.7172], ["O", 0.6406, 0.1435, 0.7531], ["Si", 0.7227, 0.5003, 0.6974], ["Si", 0.8726, 0.5648, 0.9481], ["O", 0.1189, 0.8359, 0.6286], ["P", 0.6466, 0.0089, 0.744], ["O", 0.6607, 0.8102, 0.8761], ["O", 0.9965, 0.3836, 0.6671], ["P", 0.6771, 0.1543, 0.9554], ["O", 0.4943, 0.9252, 0.8705], ["O", 0.8557, 0.8984, 0.6735], ["O", 0.0897, 0.9089, 0.8552], ["Si", 0.3085, 0.4883, 0.8723], ["O", 0.3643, 0.1681, 0.9621], ["Si", 0.2806, 0.5997, 0.7017], ["O", 0.1861, 0.9908, 0.8042], ["O", 0.5192, 0.2853, 0.7685], ["Si", 0.5144, 0.8021, 0.8846], ["O", 0.8122, 0.4678, 0.9199], ["Si", 0.7737, 0.6817, 0.7508], ["O", 0.3681, 0.402, 0.7567], ["O", 0.629, 0.6832, 0.9232], ["Si", 0.6732, 0.2867, 0.8477], ["Si", 0.3967, 0.8423, 0.6571], ["O", 0.6145, 0.9212, 0.7729], ["O", 0.4195, 0.4357, 0.8648], ["Si", 0.1244, 0.3416, 0.6634], ["O", 0.1993, 0.8523, 0.9575], ["Si", 0.8996, 0.9907, 0.7423], ["O", 0.3885, 0.6571, 0.8729], ["Si", 0.6598, 0.5392, 0.64], ["O", 0.9037, 0.3452, 0.7175], ["P", 0.8693, 0.3447, 0.6856], ["O", 0.0366, 0.0824, 0.8269], ["O", 0.1205, 0.9723, 0.6727], ["Si", 0.1828, 0.3279, 0.9267], ["Si", 0.6304, 0.1302, 0.6494], ["O", 0.3579, 0.2545, 0.6884], ["P", 0.6901, 0.9142, 0.8008], ["O", 0.7791, 0.8267, 0.7432], ["O", 0.1696, 0.7658, 0.7828], ["O", 0.4363, 0.4028, 0.8077], ["O", 0.987, 0.0258, 0.9638], ["O", 0.1671, 0.3625, 0.6313], ["O", 0.9281, 0.7395, 0.7644], ["Si", 0.5069, 0.9685, 0.838], ["O", 0.1056, 0.9829, 0.9208], ["O", 0.9433, 0.7278, 0.9381], ["Si", 0.012, 0.7736, 0.8758], ["O", 0.7891, 0.6098, 0.7223], ["O", 0.0488, 0.2953, 0.801], ["Si", 0.2767, 0.921, 0.7948], ["O", 0.6019, 0.3556, 0.7105], ["O", 0.6636, 0.5575, 0.6737], ["O", 0.5365, 0.3073, 0.9188], ["O", 0.5778, 0.8857, 0.8231], ["O", 0.6954, 0.4235, 0.629], ["O", 0.7382, 0.8133, 0.8006], ["Si", 0.2852, 0.4867, 0.7559], ["P", 0.2063, 0.9619, 0.6477], ["Si", 0.4274, 0.3054, 0.9427], ["O", 0.1198, 0.7825, 0.8996], ["O", 0.6079, 0.1343, 0.8335], ["O", 0.1333, 0.5896, 0.7126], ["O", 0.2725, 0.5345, 0.7884], ["P", 0.5571, 0.7496, 0.9426], ["O", 0.5181, 0.5236, 0.6282], ["P", 0.951, 0.5392, 0.8311], ["O", 0.8399, 0.468, 0.6827], ["Si", 0.6822, 0.3169, 0.9126], ["O", 0.854, 0.7381, 0.8838], ["O", 0.0803, 0.5349, 0.8213], ["Si", 0.8219, 0.858, 0.6402], ["Si", 0.9759, 0.1269, 0.8007], ["O", 0.9846, 0.5319, 0.9624], ["O", 0.6811, 0.8446, 0.6283], ["O", 0.8093, 0.1544, 0.9643], ["O", 0.4306, 0.1205, 0.7207], ["Si", 0.0113, 0.0239, 0.6829], ["O", 0.703, 0.2928, 0.8798], ["O", 0.3584, 0.6057, 0.7317], ["Si", 0.4913, 0.1445, 0.7526], ["O", 0.515, 0.8233, 0.9189], ["O", 0.213, 0.437, 0.9], ["O", 0.24, 0.4557, 0.6848], ["P", 0.4709, 0.227, 0.695], ["O", 0.9641, 0.977, 0.6263], ["O", 0.9801, 0.6269, 0.8574], ["Si", 0.7552, 0.7883, 0.8999], ["O", 0.3074, 0.2952, 0.9217], ["O", 0.3433, 0.7586, 0.628], ["O", 0.3067, 0.9251, 0.6634], ["O", 0.8027, 0.6971, 0.6305], ["O", 0.6726, 0.8504, 0.9619], ["O", 0.5327, 0.1882, 0.6704], ["Si", 0.427, 0.3415, 0.8396], ["O", 0.4822, 0.4442, 0.9612]]}, "definitions": "The barrier for holes is the channel's valence edge less the insulator's, and that for electrons is the insulator's conduction edge less the channel's. By our own rule, the glass's valence edge passes over one filled level for every 20 anions, which in oxides usually puts it 0.2 to 0.7 eV under the highest, and with nitrogen can put it further. Its conduction edge passes over up to as many empty levels that are spread over fewer than ten atoms.", "run_times": ["r²SCAN and HSE06 on the channel's crystal (4 atoms): 11 s on 16 vCPUs (Intel Xeon).", "melt, quench and vibrations of the glass with PET-MAD, 6 runs (124 atoms): 1,257 to 6,115 s each on 4 vCPUs (AMD EPYC, Intel Xeon).", "r²SCAN relaxation of the glass in the DFT code, 6 runs (124 atoms): 129 to 330 s each on 16 vCPUs (AMD EPYC, Intel Xeon).", "levels of the glass in the DFT code, once with HSE06 and twice with dielectric-dependent PBE0, 6 runs (124 atoms): 301 to 378 s each on 16 vCPUs (AMD EPYC).", "melt and quench of the insulator on the channel with PET-MAD, 10 runs (301 atoms): 1,479 to 1,804 s each on 16 vCPUs (AMD EPYC).", "r²SCAN relaxation of the stack in the DFT code, 10 runs (391 atoms): 347 to 816 s each on 16 vCPUs (AMD EPYC, Intel Xeon)."]}